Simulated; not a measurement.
{"formula": "Bi12RuO20", "space_group": "I23", "property": "Pockels effect", "method": {"name": "r²SCAN perturbation theory for χ⁽²⁾, the Raman tensors, the Born charges and the vibrations at Γ, in a clamped cell at 0 K and at low optical frequency", "program": "The DFT code, with our own scripts for combining those by Veithen, Gonze and Ghosez's formula", "known_error": "In our tests of χ⁽²⁾, from which the electrons' part follows, on CdTe, ZnGeP₂, GaAs and ZnO, whose gaps in r²SCAN are under 1.5 eV, the largest entries were 1.2, 1.2, 1.35 and 3.2 times those measured with infrared light (ZnO's by Zu et al., arXiv:2304.14532), and a smaller entry was far rougher."}, "notes": ["The electrons' response keeps r²SCAN's own gap, which is about 1.2 eV on its k-mesh, though a mesh can miss the band edges. The electrons' part of r doesn't rest on the vibrations, and is given for its own best directions.", "The tests that give the known error had no compound of Bi.", "The values leave out spin–orbit coupling.", "The remaining notes are on the crystal's structure and ground state.", "The gap in r²SCAN is typically 20 to 30% too narrow, by our tests.", "With spin–orbit coupling a gap in r²SCAN is usually too narrow, so it needn't be nearer the real one than the gap without."], "caution": "The crystal's structure or ground state is in some doubt; see the notes after the results.", "structure": {"cell": {"a": 10.234}, "sites": [["Bi", "24f", 0.0166, 0.176, 0.3199], ["Ru", "2a", 0, 0, 0], ["O", "8c", 0.192, 0.192, 0.192], ["O", "8c", 0.3938, 0.3938, 0.3938], ["O", "24f", 0.0117, 0.3663, 0.7458]], "relaxed_in": "r²SCAN", "starting_structure": "a calculated one from the Materials Project"}, "values": {"largest_r_pm_per_V": null, "largest_n3r_pm_per_V": null, "largest_n3r_over_the_permittivity_along_the_field_pm_per_V": null, "largest_electrons_part_pm_per_V": 2.38, "refractive_index": 2.538}, "ground_state": {"method": "r²SCAN", "program": "dft", "energy_above_hull_meV_per_atom": 41, "magnetic_order": "none"}, "notes_on_the_results": {"notes": ["No r is given. A vibration at Γ is imaginary, at 40i cm⁻¹, so in r²SCAN the crystal would distort, unless zero-point motion or heat holds it. The ions' response is given only at a minimum. That vibration's kinetic energy is 56% Bi, 25% O and 19% Ru. Moving the atoms along the vibration at 40i cm⁻¹ would lower the space group to R3 or C2, or further, depending on how its components are combined.", "The remaining notes are on the crystal's structure and ground state.", "The ground state's band edges weren't searched for again with spin–orbit coupling, so its gap with that may be too wide."]}, "run_times": {"this_property": ["r²SCAN DFPT Raman tensors and χ⁽²⁾ with their ground state (33 atoms, 3×3×3 k-mesh, further k-points of its own for the field's response): 11 min on 16 vCPUs (Intel Xeon).", "r²SCAN DFPT Γ-point phonons, permittivity and Born charges with their ground state (33 atoms, 4×4×4 k-mesh, further k-points of its own for the field's response): 9 s on one H100 GPU.", "Together these used 2.9 vCPU-hours and 9 s of an H100."]}}